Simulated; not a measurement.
{"series": "Ions by the loss of O from Ge(O)Hₙ, in the gas", "what_changes": "the number of H ligands, n", "about": "These values are gathered from the members' own records, and the series may have further members that aren't given here. A pair of members is compared in the methods that have both. The methods disagree on it if two put it in opposite orders, each by more than any stated margin, and it's otherwise too close to tell if one is within that margin. Signs are counted likewise. A percentage is null where the mean size is within the margin. Agreement between methods doesn't show that they're right.", "quantities": [{"quantity": "the threshold at 0 K of dissociative attachment, with the electron on what is lost, in eV", "methods_and_checks": ["A threshold is the least energy that an electron has to bring for the parts at rest, with no barrier or resonance calculated, and a negative one means that the step gives out energy. Single points in PySCF, in a triple-zeta basis with diffuse functions (quadruple zeta for CCSD(T)), on ωB97X-D3(BJ) structures, with a shared spin–orbit shift and, unless the value is vertical, zero-point energy. A member may never have been made. Each ion has the lowest form that any start reached. Other isomers weren't searched for, and may lie lower. Thresholds of attachment aren't checked against measurements."], "members": [{"member": "e⁻ + GeO → Ge + O⁻", "note": "One determinant may give only part of the spin–orbit lowering of the free Ge, so thresholds that produce it may be too high.", "ωB97M-V": 5.16, "PBE0-D3(BJ)": 5.09, "r²SCAN-D4": 5.26, "B2GP-PLYP-D3(BJ)": 5.42, "CCSD(T)": 5.4}, {"member": "e⁻ + Ge(O)H → GeH + O⁻", "ωB97M-V": 2.95, "PBE0-D3(BJ)": 3.1, "r²SCAN-D4": 3.31, "B2GP-PLYP-D3(BJ)": 3.09, "CCSD(T)": 3.18}, {"member": "e⁻ + Ge(O)H2 → GeH2 + O⁻", "ωB97M-V": 2.93, "PBE0-D3(BJ)": 3.07, "r²SCAN-D4": 3.21, "B2GP-PLYP-D3(BJ)": 3.24, "CCSD(T)": 3.24}], "agreement": {"margin": 0.05, "all methods": {"on_each_member's_sign": {"agree": 3, "disagree": 0}, "on_each_pair's_order": {"agree": 2, "disagree": 1}}, "PBE0-D3(BJ) against ωB97M-V": {"on_each_member's_sign": {"agree": 3, "disagree": 0}, "on_each_pair's_order": {"agree": 2, "disagree": 0, "too_close_to_tell": 1}, "mean_difference": 0.0733, "mean_absolute_difference_as_percent_of_the_mean_size": 3.3, "mean_absolute_difference_in_changes_between_members_as_percent_of_their_mean_size": 9.9}, "r²SCAN-D4 against ωB97M-V": {"on_each_member's_sign": {"agree": 3, "disagree": 0}, "on_each_pair's_order": {"agree": 2, "disagree": 0, "too_close_to_tell": 1}, "mean_difference": 0.247, "mean_absolute_difference_as_percent_of_the_mean_size": 6.7, "mean_absolute_difference_in_changes_between_members_as_percent_of_their_mean_size": 11.7}, "B2GP-PLYP-D3(BJ) against ωB97M-V": {"on_each_member's_sign": {"agree": 3, "disagree": 0}, "on_each_pair's_order": {"agree": 2, "disagree": 0, "too_close_to_tell": 1}, "mean_difference": 0.237, "mean_absolute_difference_as_percent_of_the_mean_size": 6.4, "mean_absolute_difference_in_changes_between_members_as_percent_of_their_mean_size": 7.6}, "CCSD(T) against ωB97M-V": {"on_each_member's_sign": {"agree": 3, "disagree": 0}, "on_each_pair's_order": {"agree": 2, "disagree": 0, "too_close_to_tell": 1}, "mean_difference": 0.26, "mean_absolute_difference_as_percent_of_the_mean_size": 7.1, "mean_absolute_difference_in_changes_between_members_as_percent_of_their_mean_size": 3.6}}}, {"quantity": "the threshold at 0 K of dissociative ionisation, in eV", "methods_and_checks": ["A threshold is the least energy that an electron has to bring for the parts at rest, with no barrier or resonance calculated, and a negative one means that the step gives out energy. Single points in PySCF, in a triple-zeta basis with diffuse functions (quadruple zeta for CCSD(T)), on ωB97X-D3(BJ) structures, with a shared spin–orbit shift and, unless the value is vertical, zero-point energy. A member may never have been made. Each ion has the lowest form that any start reached. Other isomers weren't searched for, and may lie lower. The check that follows covers only the members that are marked as within it. On 16 measured thresholds of dissociative ionisation (of halomethanes, three hydrides and three carbonyls), ωB97M-V is off by a mean of 0.25 eV (2.1%), which passes the limit of 3% that was set beforehand, as do its trends."], "members": [{"member": "e⁻ + GeO → Ge⁺ + O + 2 e⁻", "ωB97M-V": 14.28, "PBE0-D3(BJ)": 14.29, "r²SCAN-D4": 14.71, "B2GP-PLYP-D3(BJ)": 14.51, "CCSD(T)": 14.59}, {"member": "e⁻ + Ge(O)H → GeH⁺ + O + 2 e⁻", "ωB97M-V": 12.11, "PBE0-D3(BJ)": 12.31, "r²SCAN-D4": 12.79, "B2GP-PLYP-D3(BJ)": 12.19, "CCSD(T)": 12.34}, {"member": "e⁻ + Ge(O)H2 → GeH2⁺ (as loosely held pieces) + O + 2 e⁻", "note": "GeH2⁺ has 2 stretched or broken Ge–H bonds (2.19 Å) and 1 new H–H contact at a bonding distance (0.77 Å). Without the long bonds, its pieces are Ge (Hirshfeld charge +0.82) and H2 (Hirshfeld charge +0.18). So this value isn't comparable with an intact ion's. ωB97M-V is 0.38 eV from CCSD(T) for this value, so the main value is unsure.", "ωB97M-V": 13.14, "PBE0-D3(BJ)": 13.24, "r²SCAN-D4": 13.6, "B2GP-PLYP-D3(BJ)": 13.36, "CCSD(T)": 13.52}], "agreement": {"margin": 0.05, "all methods": {"on_each_member's_sign": {"agree": 3, "disagree": 0}, "on_each_pair's_order": {"agree": 3, "disagree": 0}}, "PBE0-D3(BJ) against ωB97M-V": {"on_each_member's_sign": {"agree": 3, "disagree": 0}, "on_each_pair's_order": {"agree": 3, "disagree": 0}, "mean_difference": 0.103, "mean_absolute_difference_as_percent_of_the_mean_size": 0.8, "mean_absolute_difference_in_changes_between_members_as_percent_of_their_mean_size": 8.8}, "r²SCAN-D4 against ωB97M-V": {"on_each_member's_sign": {"agree": 3, "disagree": 0}, "on_each_pair's_order": {"agree": 3, "disagree": 0}, "mean_difference": 0.523, "mean_absolute_difference_as_percent_of_the_mean_size": 4.0, "mean_absolute_difference_in_changes_between_members_as_percent_of_their_mean_size": 11.5}, "B2GP-PLYP-D3(BJ) against ωB97M-V": {"on_each_member's_sign": {"agree": 3, "disagree": 0}, "on_each_pair's_order": {"agree": 3, "disagree": 0}, "mean_difference": 0.177, "mean_absolute_difference_as_percent_of_the_mean_size": 1.3, "mean_absolute_difference_in_changes_between_members_as_percent_of_their_mean_size": 6.9}, "CCSD(T) against ωB97M-V": {"on_each_member's_sign": {"agree": 3, "disagree": 0}, "on_each_pair's_order": {"agree": 3, "disagree": 0}, "mean_difference": 0.307, "mean_absolute_difference_as_percent_of_the_mean_size": 2.3, "mean_absolute_difference_in_changes_between_members_as_percent_of_their_mean_size": 6.9}}}, {"quantity": "the threshold at 0 K of dissociative attachment, with the electron on what remains, in eV", "methods_and_checks": ["A threshold is the least energy that an electron has to bring for the parts at rest, with no barrier or resonance calculated, and a negative one means that the step gives out energy. Single points in PySCF, in a triple-zeta basis with diffuse functions (quadruple zeta for CCSD(T)), on ωB97X-D3(BJ) structures, with a shared spin–orbit shift and, unless the value is vertical, zero-point energy. A member may never have been made. Each ion has the lowest form that any start reached. Other isomers weren't searched for, and may lie lower. Thresholds of attachment aren't checked against measurements."], "members": [{"member": "e⁻ + GeO → Ge⁻ + O", "ωB97M-V": 5.47, "PBE0-D3(BJ)": 5.15, "r²SCAN-D4": 5.32, "B2GP-PLYP-D3(BJ)": 5.63, "CCSD(T)": 5.52}, {"member": "e⁻ + Ge(O)H → GeH⁻ + O", "ωB97M-V": 3.36, "PBE0-D3(BJ)": 3.25, "r²SCAN-D4": 3.45, "B2GP-PLYP-D3(BJ)": 3.38, "CCSD(T)": 3.41}, {"member": "e⁻ + Ge(O)H2 → GeH2⁻ + O", "ωB97M-V": 3.39, "PBE0-D3(BJ)": 3.28, "r²SCAN-D4": 3.41, "B2GP-PLYP-D3(BJ)": 3.59, "CCSD(T)": 3.57}], "agreement": {"margin": 0.05, "all methods": {"on_each_member's_sign": {"agree": 3, "disagree": 0}, "on_each_pair's_order": {"agree": 2, "disagree": 0, "too_close_to_tell": 1}}, "PBE0-D3(BJ) against ωB97M-V": {"on_each_member's_sign": {"agree": 3, "disagree": 0}, "on_each_pair's_order": {"agree": 2, "disagree": 0, "too_close_to_tell": 1}, "mean_difference": -0.18, "mean_absolute_difference_as_percent_of_the_mean_size": 4.4, "mean_absolute_difference_in_changes_between_members_as_percent_of_their_mean_size": 10.0}, "r²SCAN-D4 against ωB97M-V": {"on_each_member's_sign": {"agree": 3, "disagree": 0}, "on_each_pair's_order": {"agree": 2, "disagree": 0, "too_close_to_tell": 1}, "mean_difference": -0.0133, "mean_absolute_difference_as_percent_of_the_mean_size": 2.1, "mean_absolute_difference_in_changes_between_members_as_percent_of_their_mean_size": 11.4}, "B2GP-PLYP-D3(BJ) against ωB97M-V": {"on_each_member's_sign": {"agree": 3, "disagree": 0}, "on_each_pair's_order": {"agree": 2, "disagree": 0, "too_close_to_tell": 1}, "mean_difference": 0.127, "mean_absolute_difference_as_percent_of_the_mean_size": 3.1, "mean_absolute_difference_in_changes_between_members_as_percent_of_their_mean_size": 8.5}, "CCSD(T) against ωB97M-V": {"on_each_member's_sign": {"agree": 3, "disagree": 0}, "on_each_pair's_order": {"agree": 2, "disagree": 0, "too_close_to_tell": 1}, "mean_difference": 0.0933, "mean_absolute_difference_as_percent_of_the_mean_size": 2.3, "mean_absolute_difference_in_changes_between_members_as_percent_of_their_mean_size": 6.2}}}]}